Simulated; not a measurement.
{"material": "amorphous Si₈₆Mg₁₄ oxide", "family": "silicate glasses and oxynitrides", "design": {"base": "Si", "second": "Mg", "second_percent": 14, "third": null, "third_percent": 0, "fourth": null, "fourth_percent": 0, "nitrogen": 0}, "nominal_atomic_percent": {"Mg": 4.9, "O": 65.03, "Si": 30.07}, "method": "One cell of this glass, which learned potentials quenched from the melt and DFT then relaxed. One cell's values scatter about the glass's. Springs kept the hot anions from pairing. So fast a quench leaves more disorder than a real glass has, and the composition may really crystallise or unmix. VASP then calculated the cells in r²SCAN+rVV10 at one k-point, without spin. A cell counts as relaxed if no force is over 0.15 eV/Å. A learned potential proposes how the ions follow a strain or a field, and directions in which it slides are pinned. That can leave one cell's modulus a fifth too high. The moduli are Voigt's averages, an upper bound. Neighbours are counted within 1.32 times the cation's usual distance to its three nearest anions, and their means are over the cations. The mean bond length averages each kind of bond's median. The formation energy is from the elements' crystals and molecules, whose runs had their own cutoff and k-meshes, with no correction. The electrons' responses are plain r²SCAN's. The spectrum is of independent electrons on a finer mesh, with the empty bands raised by HSE06's shift. Tauc's line is fitted where α is 30,000 to 200,000 per cm, and no gap is given where it ends well below the cells' lowest transitions. The index is at 633 nm, from ε∞ in a finite field, with that spectrum's dispersion.", "check_against_measurements": {"summary": "Against measurements on dense films and bulk glasses of oxides and oxynitrides, this method's mean error, and its root-mean-square error in a change, were: density 1% low and 5% (45 cases); Young's modulus 18% low and 21% (29 cases); index 1% high and 3% (34 cases); dielectric constant κ 3% low and 37% (76 cases); Tauc gap 13% low and 23% (31 cases, and 1 with no value). Over amorphous materials of all sorts, they were 1% high and 2% for 50 bond lengths, and 1% high and 13% for 53 coordination numbers. No formation energy or thermal conductivity was compared.", "properties": {"density": {"bar": "met", "least_change_taken_as_resolved": "12%"}, "Young's modulus": {"bar": "missed, with an error in a change of 21% (23% among films), against a bar of 11% and 64% for predicting no change", "least_change_taken_as_resolved": "26%"}, "refractive index": {"bar": "missed, with an error in a change of 4.1% among films, against a bar of 3.5% and 19% for predicting no change", "least_change_taken_as_resolved": "7%"}, "dielectric constant κ": {"bar": "missed, with an error in a change of 37% (45% among films), against a bar of 15% and 90% for predicting no change", "least_change_taken_as_resolved": "45%"}, "Tauc gap": {"bar": "missed, with an error in a change of 23%, against a bar of 9% and 39% for predicting no change", "least_change_taken_as_resolved": "26%"}, "mean bond length": {"bar": "missed, with an error in a change of 2.7% among films, against a bar of 2% and 22% for predicting no change", "least_change_taken_as_resolved": "4%"}, "mean coordination number": {"bar": "missed, with an error in a change of 13% (15% among films), against a bar of 10% and 69% for predicting no change", "least_change_taken_as_resolved": "17%"}}}, "atoms_in_the_cell": {"Mg": 5, "O": 65, "Si": 30}, "density_g_per_cm3": 2.274, "youngs_modulus_gpa": 68.56, "mean_coordination": 4.029, "mean_bond_length_angstrom": 1.669, "formation_energy_ev_per_atom": -2.937, "static_dielectric_constant": 4.525, "refractive_index": 1.481, "tauc_gap_ev": 6.914, "bulk_modulus_gpa": 41.334, "shear_modulus_gpa": 28.017, "electronic_dielectric_constant": 2.169, "hse06_gap_between_levels_at_gamma_ev": 5.335, "failures": [], "structure_from_the_learned_potential": {"cubic_cell_side_angstrom": 11.375, "positions_angstrom": {"Mg": [[7.953, 5.796, 8.806], [2.221, 1.12, 4.862], [8.767, 8.551, 7.492], [6.665, 3.609, 5.999], [5.041, 1.163, 4.44]], "O": [[5.419, 10.878, 3.679], [3.112, 8.331, 3.731], [5.288, 8.746, 2.155], [5.918, 5.337, 6.231], [9.532, 8.752, 0.348], [0.523, 8.583, 3.94], [1.844, 2.694, 1.737], [3.99, 1.327, 5.998], [10.823, 7.125, 5.922], [6.14, 1.83, 0.109], [3.712, 1.955, 8.62], [3.824, 0.914, 0.959], [8.106, 3.955, 9.339], [1.222, 5.444, 9.661], [7.691, 9.665, 2.903], [9.31, 2.5, 4.346], [2.774, 9.879, 10.156], [10.65, 7.273, 9.826], [10.738, 6.479, 0.927], [8.871, 4.979, 1.977], [1.997, 8.194, 6.001], [10.744, 1.948, 1.934], [2.048, 10.618, 4.708], [10.131, 6.726, 3.438], [4.001, 6.96, 1.485], [8.163, 0.084, 4.799], [8.176, 1.303, 2.487], [1.722, 5.543, 7.031], [9.57, 0.057, 0.609], [8.429, 1.262, 8.689], [1.55, 7.717, 8.443], [9.223, 10.405, 7.276], [10.734, 5.144, 7.868], [3.666, 10.833, 7.9], [4.997, 8.901, 8.919], [8.446, 6.312, 11.095], [1.756, 1.091, 7.011], [6.145, 10.826, 1.075], [10.043, 10.96, 3.104], [0.033, 4.5, 2.459], [4.846, 3.694, 10.244], [6.176, 2.696, 8.038], [4.998, 11.21, 10.178], [1.044, 3.172, 8.382], [10.293, 4.671, 5.364], [1.562, 7.731, 11.047], [9.663, 10.376, 9.718], [6.775, 6.57, 1.78], [0.541, 2.693, 4.189], [5.853, 6.326, 8.732], [6.744, 4.343, 0.541], [6.638, 2.28, 4.527], [3.885, 6.933, 7.173], [7.62, 8.073, 9.013], [3.478, 1.815, 3.468], [0.427, 10.089, 0.026], [4.439, 3.366, 1.457], [4.159, 4.434, 7.925], [8.336, 3.197, 6.806], [9.384, 8.949, 4.741], [10.912, 2.275, 6.456], [5.825, 7.706, 11.009], [8.714, 6.481, 7.096], [10.993, 0.807, 8.551], [2.683, 9.345, 1.339]], "Si": [[1.835, 9.307, 11.318], [0.462, 1.828, 7.675], [9.51, 0.048, 8.46], [3.362, 0.958, 7.398], [4.108, 10.193, 9.302], [9.651, 0.767, 2.03], [8.828, 10.247, 3.936], [4.771, 3.172, 8.721], [4.968, 5.754, 7.408], [5.244, 0.496, 0.245], [3.391, 2.188, 1.924], [6.099, 7.831, 9.393], [10.588, 7.858, 4.495], [5.544, 3.321, 0.261], [1.927, 9.065, 4.641], [8.013, 1.572, 4.111], [3.573, 8.366, 2.237], [10.544, 3.088, 5.153], [7.899, 2.777, 8.288], [5.553, 7.378, 1.154], [7.724, 5.496, 0.985], [0.894, 4.762, 8.213], [2.283, 7.094, 7.115], [0.473, 2.947, 2.543], [10.062, 5.797, 6.542], [9.814, 7.249, 11.225], [10.172, 10.172, 11.203], [10.323, 5.659, 2.257], [0.911, 7.029, 9.755], [6.201, 10.179, 2.545]]}}, "structure_relaxed_by_dft": {"cubic_cell_side_angstrom": 11.354, "positions_angstrom": {"Mg": [[7.95, 5.778, 8.801], [2.216, 1.141, 4.854], [8.768, 8.521, 7.52], [6.661, 3.62, 5.954], [5.032, 1.155, 4.439]], "O": [[5.403, 10.859, 3.661], [3.126, 8.333, 3.75], [5.281, 8.735, 2.141], [5.905, 5.338, 6.192], [9.494, 8.745, 0.356], [0.535, 8.559, 3.926], [1.849, 2.678, 1.721], [3.99, 1.336, 5.997], [10.805, 7.116, 5.922], [6.14, 1.836, 0.091], [3.695, 1.943, 8.614], [3.833, 0.907, 0.952], [8.086, 3.941, 9.332], [1.216, 5.433, 9.656], [7.68, 9.639, 2.896], [9.293, 2.507, 4.321], [2.771, 9.867, 10.152], [10.632, 7.283, 9.811], [10.719, 6.478, 0.929], [8.866, 4.952, 1.977], [1.983, 8.201, 6.005], [10.722, 1.96, 1.917], [2.034, 10.62, 4.705], [10.107, 6.71, 3.439], [3.989, 6.935, 1.515], [8.146, 0.097, 4.774], [8.149, 1.318, 2.461], [1.706, 5.541, 7.021], [9.543, 0.076, 0.577], [8.403, 1.251, 8.655], [1.561, 7.709, 8.444], [9.203, 10.371, 7.24], [10.698, 5.14, 7.868], [3.656, 10.797, 7.881], [4.979, 8.861, 8.919], [8.432, 6.297, 11.079], [1.75, 1.082, 7.0], [6.154, 10.807, 1.063], [10.023, 10.953, 3.074], [0.055, 4.502, 2.459], [4.821, 3.699, 10.221], [6.159, 2.69, 8.029], [5.005, 11.184, 10.145], [1.028, 3.164, 8.358], [10.302, 4.658, 5.36], [1.567, 7.715, 11.049], [9.633, 10.331, 9.679], [6.777, 6.557, 1.809], [0.547, 2.679, 4.178], [5.842, 6.296, 8.708], [6.722, 4.354, 0.53], [6.618, 2.29, 4.503], [3.879, 6.924, 7.15], [7.613, 8.032, 9.024], [3.477, 1.806, 3.463], [0.415, 10.073, 0.023], [4.442, 3.358, 1.462], [4.143, 4.42, 7.887], [8.315, 3.206, 6.789], [9.384, 8.945, 4.726], [10.881, 2.235, 6.435], [5.804, 7.641, 11.0], [8.686, 6.47, 7.082], [10.966, 0.793, 8.543], [2.675, 9.336, 1.357]], "Si": [[1.83, 9.295, 11.313], [0.454, 1.812, 7.662], [9.482, 0.036, 8.431], [3.354, 0.945, 7.388], [4.101, 10.164, 9.287], [9.626, 0.783, 2.001], [8.818, 10.234, 3.92], [4.75, 3.165, 8.702], [4.958, 5.743, 7.381], [5.253, 0.495, 0.231], [3.395, 2.178, 1.918], [6.083, 7.793, 9.389], [10.575, 7.845, 4.489], [5.534, 3.323, 0.253], [1.926, 9.064, 4.64], [7.993, 1.583, 4.085], [3.57, 8.354, 2.25], [10.528, 3.073, 5.141], [7.875, 2.77, 8.271], [5.542, 7.341, 1.176], [7.716, 5.485, 0.994], [0.881, 4.757, 8.207], [2.277, 7.092, 7.105], [0.481, 2.945, 2.528], [10.038, 5.786, 6.53], [9.789, 7.245, 11.208], [10.14, 10.155, 11.171], [10.313, 5.649, 2.256], [0.915, 7.022, 9.754], [6.193, 10.157, 2.533]]}}, "run_times": ["melt and quench on the learned potential PET-MAD-S 1.6, 6 runs (100 atoms): 2,757 to 3,868 s each on 4 vCPUs (Intel Xeon).", "r²SCAN+rVV10 relaxation in VASP, 6 runs (100 atoms): 273 to 364 s each on 16 vCPUs (AMD EPYC, Intel Xeon).", "r²SCAN response to a field in VASP, 4 runs (100 atoms): 958 to 1,609 s each on 16 vCPUs (AMD EPYC, Intel Xeon).", "r²SCAN response to a field in VASP (again, by damped steps, as the Born charges had missed their sum rule), 3 runs (100 atoms): 1,329 to 2,135 s each on 16 vCPUs (AMD EPYC).", "r²SCAN+rVV10 force constants in VASP, 4 runs (100 atoms): 451 to 747 s each on 16 vCPUs (AMD EPYC, Intel Xeon).", "r²SCAN+rVV10 elastic constants in VASP, 6 runs (100 atoms): 650 to 953 s each on 16 vCPUs (AMD EPYC, Intel Xeon).", "HSE06 levels in VASP, 4 runs (100 atoms): 122 to 197 s each on 16 vCPUs (AMD EPYC, Intel Xeon).", "r²SCAN optical spectrum in VASP, 4 runs (100 atoms): 423 to 802 s each on 16 vCPUs (AMD EPYC, Intel Xeon)."]}